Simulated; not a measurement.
{"formula": "ZrNi15Zn4", "space_group": "P4/mmm", "property": "relaxed structure and formation energy", "method": {"name": "r²SCAN", "program": "dft", "known_error": "On magnetic metals in our tests, it missed measured formation enthalpies by 0.08 eV per atom and volumes by 2% on average. Its competing phases and elements may have used any of our builds. Put on one zero, their energies agreed within 0.13 meV per atom in nine of ten, but about one magnetic run in fifty ended in another state."}, "notes": ["A learned potential took the relaxation's first steps, and DFT finished it. No distortion of lower symmetry was looked for, except any that an order of spins or orbitals brings, so the crystal may be unstable against one.", "The hull is built from a list of measured and predicted phases of these elements, in the same method. Most of those were relaxed by a learned potential and then loosely by DFT, which in a few left the potential's cell as it was.", "In our tests the cohesive energies of 22 transition metals missed by 0.4 eV per atom on average, and a compound carries its elements' errors in proportion.", "The states at the Fermi level are averaged over about 0.1 eV.", "A label such as Ni1 counts that element's sites, in the structure's order.", "The formation energy is relative to ω-Zr (lower in r²SCAN than its usual form), ferromagnetic fcc Ni and hcp Zn.", "Our list of phases has no other structure of this formula, so none was compared.", "r²SCAN can give a metal moments that are too large, or that the real one lacks, and can choose the wrong order."], "caution": "Some of these results are doubtful; see the notes after them.", "values": {"formation_energy_eV_per_atom": -0.164, "energy_above_hull_meV_per_atom": 32, "cohesive_energy_eV_per_atom": 4.23, "band_gap_eV": 0.0, "states_at_fermi_level_per_eV_per_atom": 0.61, "unenhanced_sommerfeld_coefficient_mJ_per_K2_per_mol_of_atoms": 1.44, "density_g_per_cm3": 8.99, "volume_Å3_per_atom": 11.39, "magnetic_order": "ferromagnetic", "kind_of_order_is_decided_in_this_method": false, "net_moment_μB_per_formula_unit": 5.8, "dimensions_of_bonding": 3, "is_polar": false, "nearest_neighbours_Å": {"Ni–Ni": 2.48, "Ni–Zn": 2.48, "Zr–Ni": 2.54}, "neighbours": {"Zr": "12 Ni (4 at 2.54 and 8 at 2.63 Å) [cuboctahedron]", "Ni1": "4 Zr at 2.54 Å and 8 Ni at 2.63 Å [cuboctahedron]", "Ni2 and Ni6": "8 Ni at 2.49 to 2.54 Å and 4 Zn at 2.48 to 2.49 Å [cuboctahedron]", "Ni3 and Ni4": "8 Ni at 2.48 to 2.49 Å and 4 Zn at 2.54 Å [cuboctahedron]", "Ni5": "8 Ni (2 at 2.48, 4 at 2.54 and 2 at 2.63 Å), 2 Zn at 2.49 Å and 2 Zr at 2.63 Å [cuboctahedron]", "Zn1 and Zn2": "12 Ni at 2.48 to 2.54 Å [cuboctahedron]"}, "shortest_distances_of_other_pairs_Å": {"Zn–Zn": 3.43, "Zr–Zr": 3.6, "Zr–Zn": 3.65}, "lowest_mixture_of_other_formulas": [{"formula": "Ni", "share_of_atoms": 0.4}, {"formula": "NiZn", "space_group": "P4/mmm", "share_of_atoms": 0.3, "formation_energy_eV_per_atom": -0.254, "structure_is_from": "the Materials Project"}, {"formula": "ZrNi4Zn", "space_group": "F-43m", "share_of_atoms": 0.3, "formation_energy_eV_per_atom": -0.399, "structure_is_from": "the Materials Project"}], "energy_above_that_mixture_meV_per_atom": 32}, "structure": {"cell": {"a": 3.598, "c": 17.586}, "sites": [["Zr", "1a", 0, 0, 0], ["Ni", "1c", 0.5, 0.5, 0], ["Ni", "2e", 0, 0.5, 0.5], ["Ni", "2h", 0.5, 0.5, 0.2063], ["Ni", "2h", 0.5, 0.5, 0.4025], ["Ni", "4i", 0, 0.5, 0.1091], ["Ni", "4i", 0, 0.5, 0.3044], ["Zn", "2g", 0, 0, 0.2073], ["Zn", "2g", 0, 0, 0.4022]], "relaxed_in": "r²SCAN", "before_relaxation": {"source": "a calculated one from the Alexandria database", "space_group": "P4/mmm", "cell": {"a": 3.641, "c": 17.836}, "sites": [["Zr", "1a", 0, 0, 0], ["Ni", "1c", 0.5, 0.5, 0], ["Ni", "2e", 0, 0.5, 0.5], ["Ni", "2h", 0.5, 0.5, 0.2059], ["Ni", "2h", 0.5, 0.5, 0.4026], ["Ni", "4i", 0, 0.5, 0.1087], ["Ni", "4i", 0, 0.5, 0.3043], ["Zn", "2g", 0, 0, 0.2071], ["Zn", "2g", 0, 0, 0.4021]]}}, "notes_on_the_results": {"notes": ["The relaxed crystal is itself among the listed phases, one from Alexandria.", "The magnetic order is undecided, since the lowest states are too close to rank with confidence."]}, "run_times": {"relaxation_and_ground_state": ["The learned potential PET-OMat, first guess at the structure, which DFT may not use (20 atoms): 11 s on 4 vCPUs (AMD EPYC).", "r²SCAN single point, 36 runs (20 atoms): from 17 s (50 k-points, spin-polarised) to 3.7 min (144 k-points, spin-polarised, light settings) on 4 vCPUs, summing to 44 min.", "r²SCAN single point, 38 runs (spin-polarised): from 11 s (20 atoms, 196 k-points, light settings) to 4.5 min (40 atoms, 484 k-points) on 16 vCPUs, summing to 33 min.", "r²SCAN relaxation (20 atoms, 200 k-points, spin-polarised, 5 steps): 38 s on 16 vCPUs (Intel Xeon).", "r²SCAN single point (20 atoms, 144 k-points, spin-polarised, light settings): 3.7 min on 16 vCPUs (Intel Xeon).", "r²SCAN single point, 3 runs (40 atoms, spin-polarised, light settings): from 14 min (72 k-points) to 26 min (81 k-points) on 32 vCPUs (Intel Xeon), summing to 66 min.", "r²SCAN single point with band energies (20 atoms, 968 k-points, bands at 124 k-points, spin-polarised): 1.8 min on 16 vCPUs (Intel Xeon).", "Together these used 48 vCPU-hours."]}}